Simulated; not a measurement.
{"formula": "Pd8PtSb2", "space_group": "C2/m", "property": "electric field gradients and quadrupole couplings", "method": {"name": "r²SCAN", "program": "our DFT code", "known_error": "These runs use's own PAW data, which differ from the ground state's."}, "notes": ["The gradients are for atoms at rest. Vzz is the tensor's principal value of largest size. A coupling is the size of eQVzz/h, for the isotope's tabulated quadrupole moment Q (Stone, IAEA, INDC(NDS)-0833, 2021). A site's number counts its element's sites in the structure's order.", "Spin–orbit coupling is left out, which can move the gradients at and beside Pt and Sb. In our tests it moved some heavy elements' by next to nothing, and Bi's in Bi₂Se₃ by over half.", "We haven't compared a gradient at Pt with measurement, so the known error doesn't cover it."], "caution": "Some of these results are doubtful; see the notes after them.", "structure": {"cell": {"a": 14.429, "b": 4.072, "c": 6.487, "beta": 110.96}, "sites": [["Pd", "4i", 0.0911, 0, 0.4532], ["Pd", "4i", 0.1732, 0, 0.9196], ["Pd", "4i", 0.348, 0, 0.7832], ["Pd", "4i", 0.4639, 0, 0.256], ["Pt", "2a", 0, 0, 0], ["Sb", "4i", 0.2958, 0, 0.3314]], "relaxed_in": "r²SCAN", "starting_structure": "a calculated one from the Alexandria database"}, "values": {"sites": {"Pd1": {"Vzz_1e21_V_per_m2": -4.15, "asymmetry": 0.22, "isotope": "105Pd", "quadrupole_coupling_size_MHz": 66.3, "highest_NQR_line_MHz": 19.7}, "Pd2": {"Vzz_1e21_V_per_m2": 2.79, "asymmetry": 0.85, "isotope": "105Pd", "quadrupole_coupling_size_MHz": 44.5, "highest_NQR_line_MHz": 12.1}, "Pd3": {"Vzz_1e21_V_per_m2": -2.96, "asymmetry": 0.96, "isotope": "105Pd", "quadrupole_coupling_size_MHz": 47.3, "highest_NQR_line_MHz": 12.6}, "Pd4": {"Vzz_1e21_V_per_m2": 4.3, "asymmetry": 0.54, "isotope": "105Pd", "quadrupole_coupling_size_MHz": 68.6, "highest_NQR_line_MHz": 19.6}, "Pt": {"Vzz_1e21_V_per_m2": -2.68, "asymmetry": 0.81, "Vzz_axis": "at 63° to its shortest bond (to Pd)"}, "Sb": {"Vzz_1e21_V_per_m2": 9.02, "asymmetry": 0.87, "isotope": "121Sb", "quadrupole_coupling_size_MHz": 118, "highest_NQR_line_MHz": 32.0}}}, "ground_state": {"method": "r²SCAN", "program": "our DFT code", "energy_above_hull_meV_per_atom": 52, "magnetic_order": "none"}, "notes_on_the_results": {"notes": ["At Pt, a coarser mesh of k-points changes the gradient by 7%.", "By Löwdin's projections in our DFT code, Pt's d orbitals hold 9.08 electrons, and dxy + dx²−y² − (dxz + dyz)/2 − dz² is +0.05, with z along the axis of Vzz. These counts move charge from anions to cations, so they compare only between sites with like neighbours, and to about 0.03 electron. A positive imbalance makes Vzz more positive, but uneven p orbitals, which aren't counted, often outweigh it.", "The gradient at Pd1, Pd2, Pd3, Pd4 and Pt is what is left of large parts that cancel. In our repeats of gradients over 0.3 × 10²¹ V/m² that passed our other checks, our DFT code's and VASP's sizes differed by over a quarter at 3 of 36 sites of Pd.", "At Pd1, Pd2, Pd3, Pd4 and Sb, a coarser mesh of k-points may change the gradient by up to a quarter, or by 0.04 × 10²¹ V/m² where it is small.", "Where the asymmetry is near 1, Vzz's sign and axis say little.", "The remaining notes are on the crystal's structure and ground state.", "Another structure of this formula, one from Alexandria in space group Immm, lies 31 meV per atom below the crystal."]}, "run_times": {"this_property": ["Our DFT code, r²SCAN single point with electric field gradients (11 atoms, 1,152 k-points): 67 s on 16 vCPUs (Intel Xeon).", "Our DFT code, r²SCAN single point with electric field gradients on a coarser k-mesh as a check (11 atoms, 512 k-points): 31 s on 4 vCPUs (Intel Xeon).", "Our DFT code, r²SCAN single point (11 atoms, 512 k-points): 16 s on 16 vCPUs (AMD EPYC).", "Together these used 24 vCPU-minutes."]}}